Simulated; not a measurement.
{"formula": "Cu2AuIn", "space_group": "Pmmn", "property": "optical response and colour of a metal", "method": {"name": "r²SCAN", "program": "dft", "known_error": "In our tests on 21 metals, its reflectance near 633 nm missed the measured one by 4 percentage points in the median, but by 19 to 28 in copper, TiN and AuAl₂, and in an earlier test by 38 in VN."}, "notes": ["The spectrum is that of independent particles, without local fields or spin–orbit coupling. The free electrons' damping isn't calculated, but taken as 0.1 eV. The transitions between bands are smeared by 0.1 eV, and their lifetimes, which would smooth peaks and dips, are left out.", "A reflectance is a flat surface's at normal incidence, and the colour is that of its mirror reflection in daylight. They and ε are means over polarisations. The film is free-standing and has that mean ε, and the sunlight is AM1.5G. The sphere is far smaller than the wavelength, and a value for a range is a mean over photon energy. The dip is the lowest clear local minimum from 390 to 750 nm, and its place is only rough.", "r²SCAN puts the filled d bands of Cu and Au too high, so any transitions from them begin too low, in a true metal by some tenths of an eV.", "The lowest plasmon is taken as the first energy at which ε₁ rises through zero with an ε₂ under 2, or under 5 if that zero is sharp. The strongest peak of energy loss can lie far higher. Over 8 eV ε₁ often grazes zero, so the plasmon can be many eV wide, and another zero could have counted. Its energy hasn't been tested against measurement."], "values": {"unscreened_plasma_energy_of_free_electrons_eV": 8.42, "least_unscreened_plasma_energy_over_polarisations_eV": 7.81, "polarisation_of_plasmon_and_onset": "along a", "lowest_plasmon_eV": 11.99, "interband_onset_eV": null, "reflectance_percent": {"450 nm": 53, "550 nm": 55, "633 nm": 76, "650 nm": 79}, "permittivity_at_633_nm": {"ε1": -12, "ε2": 6.6}, "dip_in_reflectance": {"wavelength_nm": 510, "reflectance_percent": 49}, "interband_ε2": {"0.5 eV": 32, "0.75 eV": 23, "1 eV": 12, "1.25 eV": 9.0, "1.5 eV": 7.3, "2 eV": 5.7, "3 eV": 11, "5 eV": 4.7}, "plasmonic_quality_−ε1/ε2_at_633_nm": 1.8, "colour_CIELAB": {"L*": 81, "a*": 13, "b*": 6, "C*": 14}, "sunlight_absorbed_by_an_opaque_piece_percent": 23, "daylight_through_a_10_nm_film_percent": 43, "width_of_hyperbolic_range_eV": 0.0, "absorption_of_a_small_sphere_in_water_um2_per_um3": {"400 to 700 nm": 22, "700 to 1350 nm": 1.7}, "mean_interband_ε2_from_800_to_2500_nm": 15}, "structure": {"origin_choice": 2, "cell": {"a": 4.478, "b": 5.8, "c": 4.723}, "sites": [["Cu", "4e", 0.25, 0.4996, 0.1694], ["Au", "2a", 0.25, 0.25, 0.691], ["In", "2b", 0.25, 0.75, 0.6835]], "relaxed_in": "r²SCAN", "starting_structure": "a calculated one from the Open Quantum Materials Database"}, "ground_state": {"method": "r²SCAN", "program": "dft", "energy_above_hull_meV_per_atom": 60, "magnetic_order": "none"}, "notes_on_the_results": {"notes": ["The free electrons' plasma energy is 8.42 eV (8.7 along a, 8.7 along b and 7.8 along c). The plasmon is given for light polarised along a, where the crystal conducts best. With the transitions between bands, the lowest plasmon lies at 11.99 eV, where that polarisation's ε₁ rises through zero and ε₂, with the free electrons' part, is 1.7.", "Up to 8 eV, the mean ε₂ of the transitions between bands has a local peak of 13 at 2.8 eV. For light polarised along a, the ε₂ of the transitions between bands is already over 1 at 0.3 eV, the lowest energy that is looked at, so no onset is given. A clear window, in which it stays under 1 just above the plasmon, is looked for only where the plasmon lies under 5 eV.", "At 633 nm, by axis, ε is −9.5 + 7.0i along a, −9.5 + 5.1i along b and −16 + 7.7i along c. Depending on the polarisation, it reflects 71% along a, 76% along b and 82% along c, a contrast of 11 points.", "Between 0.5 and 5 eV, a small sphere of it in water absorbs with its most prominent peak at 2.28 eV, where its cross-section for each volume is 29 μm² per μm³ and ε is −6.4 + 6.0i for the polarisation that absorbs most. By 5 eV that cross-section has risen further, to 101. The sphere's plasmon needs ε₁ near −3.5 and a small ε₂.", "From 2.36 eV to 2.43 eV, ε₁ is negative for one polarisation and positive for another. But to count as hyperbolic it has to be larger in size than ε₂ in both, and no such range is 0.05 eV wide. Within that stretch it comes nearest at 2.40 eV, where ε is −3.7 + 11i along a, 0.20 + 12i along b and −3.7 + 7.2i along c."]}, "run_times": {"this_property": ["r²SCAN single point with independent-particle optics (8 atoms, 480 k-points, 240-point k-mesh for the optics, 110 bands, k·p interpolation between the k-points): 1.7 min on 4 vCPUs (AMD EPYC)."]}}